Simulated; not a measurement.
{"formula": "La12ScCo7", "space_group": "R-3", "property": "orbital make-up of the electronic states", "method": {"name": "r²SCAN, with Löwdin's projections of the states", "program": "our DFT code", "known_error": "In our tests on 61 crystals, our DFT code and VASP agreed within 0.05 eV on a centre and 1 point on a share nine times in ten, but another choice of orbitals often changes a share by 10 to 60% of itself, and typically moves a centre by 0.1 eV, or by 0.3 for an early metal's d and 0.7 for a metal's p."}, "notes": ["Our DFT code projects the states on free atoms' orbitals, made orthogonal by Löwdin's method, and our own script averages over energy, so counts and shares are approximate.", "A shell's centre is the mean energy of the middle 80% of its filled states, over all its element's atoms, and its marks are the means around their 10% and 90% points. Its count includes its share of the bonds, so a formally empty shell has one too.", "Energies are from the Fermi level, and states are counted down to −12 eV, or −17 for La 5d and Sc 3d. A shell may have gaps between its marks, so its centre is a mean and needn't be a level. Weight in a distant band can pull a mark far out, and the centre too.", "Densities of states are of both spins, and are converged to about 5%, except beside narrow peaks and in dips. Those at the Fermi level are averaged over about 0.1 eV, so beside a steep edge they take in its tail.", "The rest of the states lies in shells that aren't named, such as most elements' outer s, or in no orbital, as between the atoms. Most metals' empty p shells aren't projected on, so their neighbours' counts and shares take in part of that weight.", "The d shells of La and Sc are wide enough to take in part of the neighbours' states, so their weight in the filled states and at the Fermi level can be too high.", "The f shell of La is empty in the free atom, so its count is mixed in from other states, and its weight in the filled states and at the Fermi level depends much on the projection.", "The remaining notes are on the crystal's structure and ground state.", "r²SCAN puts the magnetic metals Cr, Fe and Co too low in energy beside many of their compounds, so one that has been made can seem unstable, most of all where that element is among its competing phases."], "structure": {"cell": {"a": 14.67, "c": 9.005}, "sites": [["La", "18f", -0.007, 0.4284, 0.3371], ["La", "18f", 0.0497, 0.1644, 0.2964], ["Sc", "3a", 0, 0, 0], ["Co", "3b", 0, 0, 0.5], ["Co", "18f", 0.0513, 0.1839, 0.9036]], "relaxed_in": "r²SCAN", "starting_structure": "a calculated one from the Alexandria database"}, "values": {"filled_shells": {"La 5d": {"electrons_per_atom": 2.3, "centre_eV": -1.6, "lower_mark_eV": -2.8, "upper_mark_eV": -0.3}, "La 4f": {"electrons_per_atom": 0.2, "centre_eV": -1.38, "lower_mark_eV": -2.3, "upper_mark_eV": -0.3}, "Sc 3d": {"electrons_per_atom": 1.9, "centre_eV": -1.98, "lower_mark_eV": -2.9, "upper_mark_eV": -0.5}, "Co 3d": {"electrons_per_atom": 8.0, "centre_eV": -1.66, "lower_mark_eV": -2.4, "upper_mark_eV": -1.0}}, "states_at_the_fermi_level_per_eV_per_atom": 0.89, "mean_states_per_eV_per_atom_in_ranges_from_the_fermi_level": {"−1.5 to 0 eV": 1.3, "−0.3 to 0 eV": 0.74, "0 to 0.3 eV": 1.1, "0 to 1.5 eV": 1.3}, "shares_at_the_fermi_level_percent": {"La 5d": 59, "Co 3d": 15, "La 4f": 6, "Sc 3d": 3, "the rest": 17}, "states_at_the_fermi_level_per_eV_per_atom_of_its_element": {"La 5d": 0.88, "La 4f": 0.086, "Sc 3d": 0.51, "Co 3d": 0.39}}, "ground_state": {"method": "r²SCAN", "program": "our DFT code", "energy_above_hull_meV_per_atom": 122, "magnetic_order": "none"}, "notes_on_the_results": {"notes": ["Within 1.5 eV of the Fermi level the density of states, per eV and atom and averaged over about 0.1 eV, is highest (2.97) at the lower end of that range. Within 1.5 eV of the Fermi level it is lowest (0.70) at −0.50 eV."]}, "run_times": {"this_property": ["Our DFT code, r²SCAN single point with density of states (20 atoms, 5×5×5 k-mesh, 9×9×9 k-mesh for the density of states): 2.8 min on 16 vCPUs (Intel Xeon)."]}}